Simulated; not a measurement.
{"material": "amorphous SiO₂/largely crystalline HfO₂ with an oxide layer of 50% Tb and 50% Tm", "family": "dipole layers between amorphous silica and largely crystalline hafnia", "design": {"dopant": "Tb", "codopant": "Tm", "share": 50}, "added_cations_1e14_per_cm2": {"Tb": 3.63, "Tm": 3.63}, "method": "Learned potentials made this structure. NEP89 quenched the two films, and PET-MAD relaxed them, and then, with every mass set to 25 u, melted the middle of the stack at 5000 K, held it at 3200 K for 4.5 ps, cooled it to 1400 K in 9 ps and then to 100 K, and relaxed it. r²SCAN in our DFT code at 500 eV (PAW, Γ point, dipole correction) then relaxed it for up to 12 steps, towards 0.12 eV/Å. Atoms tagged 0 stayed where the potentials put them, and those tagged 2 moved as one body. The undoped stacks' and crystalline oxides' values were calculated beforehand in our DFT code, with the same PAW files. A threshold shift is the vacuum step of a blank, which is the same stack with a layer of HfO₂, less this stack's. The learned potential is poor for open 4f shells, so it melted Y in place of Tb, and only the DFT relaxation tells the two apart. There Tb is trivalent, with its 4f electrons held in the core, so their levels are left out of the gap. The learned potential is poor for open 4f shells, so it melted Lu in place of Tm, and only the DFT relaxation tells the two apart. There Tm is trivalent, with its 4f electrons held in the core, so their levels are left out of the gap.", "check_against_measurements": "This method missed its check: for six elements, differences between mean shifts were 0.32 V off, where 0.25 was allowed and predicting no change gives 0.44. That supports a large change's direction, and not its size. The other quantities are unchecked. No measured shift was compared for Tb. No measured shift was compared for Tm.", "limits": "There is no silicon channel, gate metal or fixed charge, and the layer was put at the interface by hand. The potentials have no explicit long-range electrostatics. PET-MAD's energies favour large dipoles more than r²SCAN's do, so it probably exaggerates differences between layers. The slab's free faces can set its gap. The melt's height is fixed by an assumed volume for each oxide, which the added thickness mostly repeats.", "note": "This is one small glass. Its step scatters from glass to glass by 0.6 to 1.2 V, depending on the layer, so only the mean of many is a prediction. A state's shares are as our DFT code divides it among the atoms, and another division would give other shares.", "caution": "Some of these results are doubtful; see the notes after them.", "zero_of_the_shifts": "The blank only adds HfO₂ to HfO₂, which should shift nothing, yet its vacuum step lies 0.26 ± 0.05 V from that of the stack with no layer, for an unknown cause. So the zero of these shifts is unsure by about that much, and those from the blank were mostly more negative than the measured ones.", "threshold_shift_of_all_cells_V": {"mean": -0.295, "standard_error": 0.077, "cells": 128, "mean_from_the_stack_with_no_layer": -0.03}, "r2SCAN": {"vacuum_step_hafnia_less_silica_eV": -1.295, "slab_gap_eV": 4.17, "highest_filled_state_shares": {"O": 0.94, "Si": 0.0, "Hf": 0.05, "Tm": 0.0, "Tb": 0.0}, "lowest_empty_state_shares": {"O": 0.64, "Si": 0.08, "Hf": 0.19, "Tm": 0.04, "Tb": 0.05}, "threshold_shift_V": 0.528, "largest_force_left_eV_per_angstrom": 0.122, "dopants": {"Tb": {"effective_coordination_number": 5.74, "oxygen_bond_angstrom": 2.281, "share_of_its_oxygens_on_Si": 0.57, "share_of_its_oxygens_on_Hf": 0.48}, "Tm": {"effective_coordination_number": 5.65, "oxygen_bond_angstrom": 2.224, "share_of_its_oxygens_on_Si": 0.32, "share_of_its_oxygens_on_Hf": 0.86}}, "Si_O_Si_bridges": 41, "oxygens_on_one_Si": 15, "O_O_bonds": 0}, "structure_from_the_learned_potentials": {"cell_angstrom": [10.5, 10.5, 29.0], "elements": "O Si Si O O Si Si O O Si O O O O O O Si Si O O O O O Si O O O O O Si O O Si Si Si O O O O O Si O Si O O Si O Si O O O O O O Si Si Si O Si O Si O O O O O Si Si Si O O O O O Hf O O O O O Hf O Hf O Hf O O O O Hf O O O O O Hf O Hf Hf O Hf O O Hf Hf O O O O Hf O O Hf O O Hf Hf O Hf Hf O Hf Hf O O O Hf O O O O Hf O Hf O O Hf Hf O O O O O O O O O O O O O Tm O Tm O O Tb O Tm Tb O Tm Tb Tb", "tags": "10001001011011011111001100001111101001110010110010011001110010110010011122221221212122121122222112222121121211221221121211111121211221122211111111111111111111111111", "positions_angstrom": [[1.819, 1.524, 10.592], [0.858, 0.258, 6.578], [0.683, 7.931, 6.23], [0.767, 7.976, 7.86], [8.68, 3.026, 12.992], [5.648, 7.048, 6.484], [1.409, 3.101, 6.643], [1.662, 6.202, 10.666], [6.904, 7.275, 5.432], [1.682, 0.036, 11.369], [8.375, 10.129, 11.669], [8.52, 2.298, 8.105], [0.406, 7.002, 13.003], [5.296, 0.384, 11.392], [2.857, 6.079, 7.95], [0.443, 10.336, 12.342], [1.247, 5.832, 12.212], [5.308, 0.884, 9.79], [8.974, 7.766, 11.102], [1.832, 9.279, 10.276], [10.346, 3.455, 6.385], [1.143, 9.414, 5.696], [2.74, 1.776, 14.963], [8.59, 9.228, 10.343], [4.306, 6.373, 5.828], [8.108, 4.556, 6.884], [7.948, 8.412, 7.517], [8.141, 2.042, 5.632], [5.112, 10.441, 13.817], [7.815, 2.722, 9.458], [6.572, 6.84, 10.865], [2.399, 5.703, 13.429], [5.131, 6.795, 11.56], [8.178, 8.204, 5.896], [4.505, 9.868, 12.391], [1.36, 10.481, 8.101], [1.685, 6.778, 5.702], [5.256, 10.203, 8.79], [7.22, 9.168, 9.566], [2.976, 10.32, 12.359], [8.206, 0.493, 6.186], [6.148, 6.028, 7.633], [9.376, 3.889, 11.824], [6.993, 0.261, 7.281], [0.38, 4.416, 12.107], [4.348, 4.78, 17.905], [1.627, 2.932, 8.23], [8.802, 3.104, 6.709], [9.9, 9.545, 9.482], [5.395, 8.51, 7.214], [6.852, 3.969, 9.135], [9.051, 3.071, 10.466], [4.157, 6.398, 10.325], [9.749, 0.4, 6.7], [2.838, 5.842, 6.356], [2.586, 2.552, 9.541], [8.099, 6.456, 10.718], [5.276, 5.797, 12.82], [6.639, 9.308, 7.949], [1.596, 1.596, 6.01], [7.405, 7.17, 15.659], [2.412, 4.269, 6.07], [4.741, 8.295, 12.154], [6.798, 1.655, 10.118], [9.667, 7.594, 5.706], [8.064, 9.692, 5.191], [2.878, 5.694, 9.622], [0.899, 9.18, 8.951], [7.376, 5.182, 8.201], [8.405, 5.978, 9.202], [8.434, 5.268, 11.818], [2.904, 4.102, 9.979], [4.491, 6.554, 21.998], [4.161, 8.303, 23.809], [3.012, 10.054, 23.383], [6.97, 4.804, 23.762], [0.516, 8.335, 20.144], [9.414, 8.306, 23.806], [7.012, 10.057, 21.803], [8.013, 4.995, 18.919], [0.348, 1.304, 22.276], [2.921, 8.177, 19.066], [5.605, 4.803, 22.284], [6.304, 5.962, 15.465], [3.015, 3.053, 23.38], [1.717, 4.809, 23.759], [2.842, 2.412, 17.798], [7.018, 6.548, 21.801], [5.808, 4.815, 20.28], [7.052, 9.881, 19.727], [4.488, 3.054, 21.99], [4.487, 10.056, 21.998], [9.739, 6.557, 21.993], [1.716, 1.304, 23.749], [9.413, 4.809, 23.809], [1.93, 9.926, 19.65], [3.169, 7.424, 15.666], [8.268, 6.554, 23.386], [5.603, 1.306, 22.287], [9.411, 1.3, 23.804], [8.266, 3.055, 23.391], [3.395, 0.738, 19.752], [1.763, 3.058, 21.796], [4.469, 1.25, 18.188], [4.674, 1.681, 14.693], [7.018, 3.054, 21.804], [5.248, 3.397, 18.288], [9.739, 3.058, 22.0], [6.044, 1.325, 19.987], [9.898, 1.289, 18.167], [9.733, 10.054, 21.988], [6.972, 8.304, 23.754], [9.472, 5.079, 17.37], [1.763, 10.051, 21.796], [1.767, 6.553, 21.796], [6.916, 3.205, 19.556], [6.703, 6.491, 19.622], [4.157, 1.308, 23.808], [7.109, 10.303, 16.104], [3.015, 6.553, 23.384], [3.48, 10.257, 17.07], [1.313, 6.927, 14.924], [1.624, 6.56, 19.611], [5.928, 9.992, 18.041], [0.682, 4.892, 20.224], [0.223, 6.737, 18.164], [0.354, 4.808, 22.282], [5.918, 2.876, 13.743], [1.72, 8.306, 23.753], [8.178, 2.255, 18.374], [6.378, 8.442, 15.971], [8.266, 10.053, 23.385], [6.969, 1.308, 23.764], [9.631, 8.523, 18.279], [5.736, 8.275, 20.162], [4.159, 4.8, 23.803], [0.352, 8.307, 22.278], [5.601, 8.305, 22.284], [0.181, 3.452, 18.002], [5.233, 6.206, 18.083], [3.013, 5.043, 18.863], [0.546, 8.752, 15.121], [8.95, 10.318, 19.382], [3.836, 4.555, 16.343], [8.099, 7.982, 19.424], [8.207, 7.252, 14.263], [5.736, 1.377, 16.299], [4.105, 1.934, 9.456], [0.632, 1.299, 19.91], [8.802, 9.994, 16.985], [7.949, 0.034, 14.328], [4.299, 5.886, 14.703], [0.759, 9.909, 17.973], [4.402, 8.346, 17.48], [8.477, 7.063, 16.915], [0.669, 5.368, 15.918], [9.528, 8.946, 13.308], [8.559, 4.42, 15.818], [1.63, 10.45, 15.943], [1.628, 3.289, 16.212], [0.304, 1.48, 16.336], [1.795, 3.158, 19.582], [7.318, 1.229, 12.618], [7.426, 4.67, 14.022]]}, "structure_after_r2SCAN": {"cell_angstrom": [10.5, 10.5, 29.0], "elements": "O Si Si O O Si Si O O Si O O O O O O Si Si O O O O O Si O O O O O Si O O Si Si Si O O O O O Si O Si O O Si O Si O O O O O O Si Si Si O Si O Si O O O O O Si Si Si O O O O O Hf O O O O O Hf O Hf O Hf O O O O Hf O O O O O Hf O Hf Hf O Hf O O Hf Hf O O O O Hf O O Hf O O Hf Hf O Hf Hf O Hf Hf O O O Hf O O O O Hf O Hf O O Hf Hf O O O O O O O O O O O O O Tm O Tm O O Tb O Tm Tb O Tm Tb Tb", "tags": "10001001011011011111001100001111101001110010110010011001110010110010011122221221212122121122222112222121121211221221121211111121211221122211111111111111111111111111", "positions_angstrom": [[1.592, 1.586, 10.638], [0.858, 0.258, 6.578], [0.683, 7.931, 6.23], [0.767, 7.976, 7.86], [8.707, 3.15, 13.05], [5.648, 7.048, 6.484], [1.409, 3.101, 6.643], [1.549, 6.311, 10.506], [6.904, 7.275, 5.432], [1.578, 0.114, 11.458], [8.597, 10.307, 11.424], [8.52, 2.298, 8.105], [0.142, 7.07, 12.806], [5.397, 0.195, 11.355], [2.857, 6.079, 7.95], [0.569, 10.35, 12.671], [1.078, 5.968, 12.046], [5.216, 0.828, 9.799], [8.853, 7.83, 11.023], [1.671, 9.34, 10.372], [10.346, 3.455, 6.385], [1.143, 9.414, 5.696], [2.348, 1.804, 14.37], [8.589, 9.279, 10.209], [4.306, 6.373, 5.828], [8.108, 4.556, 6.884], [7.948, 8.412, 7.517], [8.141, 2.042, 5.632], [4.839, 10.221, 13.818], [7.745, 2.683, 9.422], [6.474, 6.884, 10.785], [2.197, 5.876, 13.242], [5.02, 6.725, 11.43], [8.178, 8.204, 5.896], [4.469, 9.757, 12.301], [1.36, 10.481, 8.101], [1.685, 6.778, 5.702], [5.164, 10.226, 8.722], [7.158, 9.212, 9.547], [3.065, 10.536, 12.168], [8.206, 0.493, 6.186], [6.148, 6.028, 7.633], [9.291, 3.951, 11.803], [6.993, 0.261, 7.281], [0.293, 4.507, 11.883], [3.802, 4.954, 17.324], [1.627, 2.932, 8.23], [8.802, 3.104, 6.709], [9.851, 9.502, 9.289], [5.395, 8.51, 7.214], [6.852, 3.969, 9.135], [8.875, 2.956, 10.566], [4.086, 6.384, 10.185], [9.749, 0.4, 6.7], [2.838, 5.842, 6.356], [2.469, 2.554, 9.61], [8.006, 6.505, 10.66], [5.085, 5.686, 12.636], [6.639, 9.308, 7.949], [1.596, 1.596, 6.01], [6.924, 7.159, 15.32], [2.412, 4.269, 6.07], [4.517, 8.166, 12.112], [6.681, 1.639, 10.017], [9.667, 7.594, 5.706], [8.064, 9.692, 5.191], [2.777, 5.685, 9.571], [0.899, 9.18, 8.951], [7.376, 5.182, 8.201], [8.39, 6.008, 9.17], [8.297, 5.282, 11.716], [2.783, 4.112, 10.029], [3.878, 6.714, 21.295], [3.548, 8.464, 23.106], [2.399, 10.214, 22.68], [6.357, 4.964, 23.06], [-0.076, 8.501, 19.452], [8.801, 8.467, 23.103], [6.399, 10.218, 21.1], [7.557, 5.081, 18.468], [-0.264, 1.465, 21.574], [2.381, 8.342, 18.708], [4.992, 4.964, 21.581], [5.957, 5.863, 15.176], [2.402, 3.214, 22.678], [1.104, 4.97, 23.056], [2.339, 2.631, 17.108], [6.405, 6.708, 21.098], [5.243, 5.0, 19.594], [6.546, 10.05, 19.058], [3.875, 3.214, 21.287], [3.874, 10.217, 21.295], [9.127, 6.718, 21.29], [1.103, 1.465, 23.046], [8.8, 4.97, 23.106], [1.409, 10.173, 18.939], [2.671, 7.738, 15.442], [7.655, 6.715, 22.683], [4.99, 1.467, 21.585], [8.798, 1.46, 23.102], [7.654, 3.216, 22.688], [2.711, 1.201, 19.234], [1.15, 3.218, 21.094], [3.895, 1.468, 17.643], [4.238, 1.682, 13.967], [6.406, 3.215, 21.102], [4.709, 3.572, 17.647], [9.126, 3.219, 21.298], [5.431, 1.485, 19.329], [9.335, 1.422, 17.502], [9.12, 10.215, 21.285], [6.359, 8.464, 23.052], [9.074, 5.122, 16.974], [1.15, 10.212, 21.093], [1.154, 6.714, 21.093], [6.367, 3.365, 18.913], [6.258, 6.629, 18.955], [3.544, 1.469, 23.106], [6.375, 10.288, 15.494], [2.402, 6.714, 22.681], [2.742, 10.368, 16.918], [0.9, 6.989, 14.79], [1.096, 6.72, 18.977], [5.355, 10.207, 17.409], [0.051, 5.058, 19.483], [-0.134, 6.941, 17.386], [-0.259, 4.969, 21.579], [5.734, 2.743, 13.165], [1.107, 8.467, 23.05], [7.603, 2.384, 17.739], [5.769, 8.341, 15.537], [7.654, 10.214, 22.682], [6.356, 1.469, 23.061], [9.112, 8.66, 17.677], [5.15, 8.421, 19.373], [3.547, 4.96, 23.101], [-0.26, 8.468, 21.575], [4.988, 8.466, 21.582], [-0.306, 3.429, 17.387], [4.698, 6.366, 17.478], [2.485, 5.211, 18.296], [-0.063, 8.697, 14.98], [8.409, 10.51, 18.74], [3.284, 4.841, 15.769], [7.603, 8.185, 18.939], [7.741, 7.316, 13.94], [5.073, 1.509, 15.685], [3.965, 1.87, 9.65], [0.029, 1.446, 19.262], [8.06, 9.957, 16.408], [7.546, -0.005, 13.872], [4.01, 6.332, 14.45], [0.145, 10.087, 17.347], [3.92, 8.507, 17.263], [7.911, 7.083, 16.611], [0.133, 5.322, 15.41], [9.151, 8.94, 13.19], [8.096, 4.418, 15.532], [1.152, 10.49, 15.324], [1.088, 3.313, 15.492], [-0.221, 1.502, 15.642], [1.282, 3.254, 18.919], [7.432, 1.414, 12.316], [6.984, 4.606, 13.716]]}, "notes_on_the_results": {"known_limit": "Where our DFT code holds a lanthanide's 4f shell in the core, it uses pslibrary's PAW files with an added f projector. That projector was set by agreement with VASP, so a repeat in VASP isn't wholly independent. "}, "run_times": ["melt and quench of 2 cells with the learned potential PET-MAD, 64 runs (164 atoms): 1,967 to 5,433 s each on 4 vCPUs (AMD EPYC, Intel Xeon).", "r²SCAN relaxation in our DFT code, 128 runs (164 atoms): 155 to 978 s each on 16 vCPUs (AMD EPYC, Intel Xeon).", "HSE06 single point in our DFT code, 4 runs (164 atoms): 608 to 1,750 s each on 16 vCPUs (AMD EPYC, Intel Xeon)."]}